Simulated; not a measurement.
{"formula": "LaYS3", "space_group": "P2_1/m", "property": "relaxed structure and formation energy", "method": {"name": "r²SCAN+rVV10", "program": "dft"}, "notes": ["A learned potential took the relaxation's first steps, and DFT finished it. No distortion of lower symmetry was looked for, except any that an order of spins or orbitals brings, so the crystal may be unstable against one.", "The hull is built from a list of measured and predicted phases of these elements, in the same method. Most of those were relaxed by a learned potential and then loosely by DFT, which in a few left the potential's cell as it was.", "In our tests the cohesive energies of 22 transition metals missed by 0.4 eV per atom on average, and a compound carries its elements' errors in proportion.", "A label such as S1 counts that element's sites, in the structure's order.", "A crystal with this formula and space group has been made, but this one began from another, predicted structure, and needn't have the same arrangement of atoms.", "The gap in r²SCAN+rVV10 is typically 20 to 30% too narrow, by our tests."], "structure": {"cell": {"a": 7.911, "b": 4.001, "c": 7.915, "beta": 94.98}, "sites": [["La", "2e", 0.2287, 0.25, 0.3745], ["Y", "2e", 0.3264, 0.25, 0.852], ["S", "2e", 0.0262, 0.25, 0.6842], ["S", "2e", 0.613, 0.25, 0.3726], ["S", "2e", 0.679, 0.25, 0.9078]], "relaxed_in": "r²SCAN+rVV10", "before_relaxation": {"source": "a calculated one from the Alexandria database", "space_group": "P2_1/m", "cell": {"a": 7.93, "b": 4.019, "c": 7.968, "beta": 94.88}, "sites": [["La", "2e", 0.2282, 0.25, 0.3761], ["Y", "2e", 0.3269, 0.25, 0.8522], ["S", "2e", 0.0257, 0.25, 0.6827], ["S", "2e", 0.6128, 0.25, 0.3729], ["S", "2e", 0.6797, 0.25, 0.9075]]}}, "values": {"formation_energy_eV_per_atom": -2.463, "energy_above_hull_meV_per_atom": 38, "cohesive_energy_eV_per_atom": 6.02, "band_gap_eV": 1.2, "gap_is_direct": true, "least_direct_gap_eV": 1.2, "density_g_per_cm3": 4.31, "volume_Å3_per_atom": 24.96, "magnetic_order": "none", "dimensions_of_bonding": 3, "is_polar": false, "nearest_neighbours_Å": {"Y–S": 2.62, "La–S": 2.85}, "neighbours": {"La": "8 S at 2.85 to 3.13 Å", "Y": "6 S at 2.62 to 2.79 Å [YS₆ octahedron, angles 83 to 106°]", "S1": "1 Y at 2.62 Å and 3 La (2 at 2.85 and 1 at 3.04 Å)", "S2": "2 Y at 2.75 Å (94° apart) and 3 La (2 at 3.02 and 1 at 3.04 Å)", "S3": "3 Y (2 at 2.76 and 1 at 2.79 Å) and 2 La at 3.13 Å"}, "shortest_distances_of_other_pairs_Å": {"La–Y": 3.79, "Y–Y": 3.99}, "lowest_mixture_of_other_formulas": [{"formula": "LaY3S6", "space_group": "P2_1/m", "share_of_atoms": 0.667, "formation_energy_eV_per_atom": -2.474, "structure_is_from": "the Materials Project"}, {"formula": "La2S3", "space_group": "Pnma", "share_of_atoms": 0.333, "formation_energy_eV_per_atom": -2.538, "structure_is_from": "the Materials Project"}], "energy_above_that_mixture_meV_per_atom": 33}, "notes_on_the_results": {"notes": ["Through its 8 S, La shares faces with 2 La and 1 Y, edges with 4 La and 3 Y, and corners with 6 Y. Through its 6 S, Y shares a face with 1 La, edges with 3 La and 4 Y, and corners with 6 La.", "The formation energy is relative to double hcp La, hcp Y (ferromagnetic in r²SCAN+rVV10, unlike the real metal; the moments lower that metal by about 40 meV per Y atom) and orthorhombic S₈.", "The crystal lies 38 meV per atom above another structure of this formula, one from the Materials Project in space group P2_1/m too but with its atoms arranged differently. That structure has a formation energy of −2.501 eV per atom and 23.7 Å³ per atom, and is listed with 40 atoms in its primitive cell. On its own mesh of k-points, that structure's gap is 1.0 eV in r²SCAN+rVV10.", "No moments survive from a start with parallel spins.", "The band gap is direct, at Γ."], "on_the_method": {"known_error": "On compounds with a large volume per atom in our tests, it missed measured formation enthalpies by 0.06 eV per atom and volumes by 1.7% on average. Its competing phases and elements may have used any of our builds. Put on one zero, their energies agreed within 0.13 meV per atom in nine of ten, but about one magnetic run in fifty ended in another state."}}, "run_times": {"relaxation_and_ground_state": ["The learned potential PET-MAD, first guess at the structure, which DFT may not use (10 atoms): 16 s on 4 vCPUs (AMD EPYC).", "r²SCAN+rVV10 single point (10 atoms, 36 k-points, spin-polarised): 13 s on 4 vCPUs (AMD EPYC).", "r²SCAN+rVV10 single point (10 atoms, 168 k-points): 7 s on 16 vCPUs (AMD EPYC).", "r²SCAN+rVV10 relaxation (10 atoms, 36 k-points, 6 steps): 10 s on 16 vCPUs (AMD EPYC).", "r²SCAN+rVV10 single point with band energies (10 atoms, 40 k-points, bands at 102 k-points): 7 s on 16 vCPUs (AMD EPYC).", "r²SCAN+rVV10 single point with band energies (10 atoms, 40 k-points, bands at 5 k-points): 9 s on 4 vCPUs (AMD EPYC).", "Together these used 8.9 vCPU-minutes."]}}